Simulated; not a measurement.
{"formula": "Ni2TiSn", "space_group": "P6_3/mmc", "property": "plasma frequency and Fermi velocity", "method": {"name": "r²SCAN", "program": "The DFT code and BoltzTraP2 26.3.1", "known_error": "In our tests on 28 metals, its plasma frequencies missed the measured ones by 13% in the median and were mostly too high, most of all in the magnets Fe and FeSn, at 1.7 and 2.6 times the measured."}, "notes": ["BoltzTraP2 interpolated the bands from 6534 irreducible k-points. The sums over the Fermi surface are at 300 K, without spin–orbit coupling. The plasma frequency is Drude's, unscreened. All electrons are taken to have one mean free path λ, which isn't calculated. Correlations that make electrons heavier are left out."], "caution": "The crystal's structure or ground state is in some doubt; see the notes after the results.", "values": {"plasma_frequency_eV": 3.02, "rms_fermi_velocity_1e5_m_per_s": 2.4, "resistivity_times_mean_free_path_1e-16_ohm_m2": 15.4, "lowest_plasma_frequency_eV": 2.29, "highest_plasma_frequency_eV": 3.32, "resistivity_times_mean_free_path_along_best_axis_1e-16_ohm_m2": 13.4, "resistivity_times_mean_free_path_along_worst_axis_1e-16_ohm_m2": 21.8}, "structure": {"cell": {"a": 4.185, "c": 7.67}, "sites": [["Ni", "4f", "1/3", "2/3", 0.5894], ["Ti", "2c", "1/3", "2/3", 0.25], ["Sn", "2a", 0, 0, 0]], "relaxed_in": "r²SCAN", "starting_structure": "a calculated one from the Alexandria database"}, "ground_state": {"method": "r²SCAN", "program": "dft", "energy_above_hull_meV_per_atom": 96, "magnetic_order": "none"}, "notes_on_the_results": {"notes": ["The plasma frequency is 3.32 eV in the ab plane and 2.29 along c, with a root mean square of 3.02. On their own k-mesh, these sums have 0.88 states per eV and atom at the Fermi level.", "The resistivity times λ is 13.4 × 10⁻¹⁶ Ω m² in the ab plane and 21.8 along c, with a harmonic mean of 15.4.", "The remaining notes are on the crystal's structure and ground state.", "Another structure of this formula, a measured one (COD 1538588) in space group Fm-3m, lies 40 meV per atom below the crystal."]}, "run_times": {"this_property": ["r²SCAN single point with band energies, 2 runs (8 atoms, 500 k-points): 18 s (bands at 64 k-points) and 25 s (bands at 150 k-points) on 4 vCPUs (Intel Xeon).", "r²SCAN single point with band energies, 14 runs (8 atoms, 500 k-points): from 14 s (bands at 320 k-points) to 34 s (bands at 1,196 k-points) on 16 vCPUs (Intel Xeon), summing to 5.1 min.", "BoltzTraP2, band interpolation and Boltzmann transport, 5 runs (8 atoms, 6 bands): from 2 s (64 irreducible k-points) to 43 s (2,392 irreducible k-points) on 4 vCPUs (AMD EPYC), summing to 58 s.", "BoltzTraP2, band interpolation and Boltzmann transport (8 atoms, 6 bands, 6,534 irreducible k-points): 4.3 min on 32 vCPUs (Intel Xeon).", "Together these used 3.8 vCPU-hours."]}}